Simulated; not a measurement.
{"formula": "Cs3Rb5H8", "space_group": "R-3m", "property": "band gap", "method": {"name": "HSE06, without phonons or spin–orbit coupling, but for the values that name the coupling", "program": "dft", "known_error": "In our tests on 150 semiconductors to which it gave 1 to 4 eV, HSE06 missed the measured gap by 0.3 eV on average, and was up to about 1 eV too narrow in ionic ones."}, "values": {"band_gap_eV": 3.19, "gap_type": "direct", "valence_top_at": "Γ", "conduction_bottom_at": "Γ", "least_direct_gap_eV": 3.19, "band_gap_with_spin_orbit_eV": 3.19}, "structure": {"cell": {"a": 8.58, "c": 21.137}, "sites": [["Cs", "9d", 0.5, 0, 0.5], ["Rb", "3a", 0, 0, 0], ["Rb", "3b", 0, 0, 0.5], ["Rb", "9e", 0.5, 0, 0], ["H", "6c", 0, 0, 0.2555], ["H", "18h", 0.1631, 0.8369, 0.5869]], "relaxed_in": "r²SCAN+rVV10", "starting_structure": "a calculated one from the Alexandria database"}, "ground_state": {"method": "r²SCAN+rVV10", "program": "dft", "energy_above_hull_meV_per_atom": 8, "band_gap_eV": 2.51, "magnetic_order": "none"}, "notes_on_the_results": {"notes": ["Spin–orbit coupling doesn't change the gap in r²SCAN on this structure, and so is taken not to change HSE06's."]}, "run_times": {"this_property": ["HSE06 single point with band energies (16 atoms, 3×3×3 k-mesh, bands at 3 k-points): 30 s on 16 vCPUs (Intel Xeon).", "r²SCAN single point, 2 runs (16 atoms): 6 s (3×3×3 k-mesh) and 10 s (108 k-points) on 4 vCPUs (AMD EPYC).", "r²SCAN single point with band energies (16 atoms, 3×3×3 k-mesh, bands at 35 k-points): 7 s on 16 vCPUs (Intel Xeon).", "r²SCAN single point with band energies (16 atoms, 3×3×3 k-mesh, bands at 3 k-points): 6 s on 4 vCPUs (AMD EPYC).", "r²SCAN+SOC single point with band energies (16 atoms, 3×3×3 k-mesh, with a search for the band edges over many further k-points): 17 s on 16 vCPUs (Intel Xeon).", "Together these used 16 vCPU-minutes.", "Of these, the runs added for a study of the band edges with spin–orbit coupling (methods run: r²SCAN, r²SCAN+SOC) used 7.9 vCPU-minutes.", "A calculation may also rest on runs that weren't added for it."]}}